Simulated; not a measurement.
{"formula": "Sr2(CN2)BrCl", "space_group": "Cm", "property": "band gap", "method": {"name": "HSE06, without phonons or spin–orbit coupling, but for the values that name the coupling", "program": "dft"}, "notes": ["Coordinates of k are in the reciprocal axes of the conventional cell."], "structure": {"cell": {"a": 9.805, "b": 4.303, "c": 7.425, "beta": 97.46}, "sites": [["Sr", "2a", 0, 0, 0], ["Sr", "2a", 0.3644, 0, 0.5591], ["C", "2a", 0.6815, 0, 0.7791], ["N", "2a", 0.5669, 0, 0.8296], ["N", "2a", 0.7963, 0, 0.7292], ["Br", "2a", 0.3099, 0, 0.1336], ["Cl", "2a", 0.0507, 0, 0.4331]], "relaxed_in": "r²SCAN", "starting_structure": "a calculated one from the Open Quantum Materials Database"}, "values": {"band_gap_eV": 5.35, "gap_type": "indirect", "valence_top_at": "zone-boundary point k = (1, 0, −0.5)", "conduction_bottom_at": "Γ", "least_direct_gap_eV": 5.8, "least_direct_gap_at": "Γ", "band_gap_with_spin_orbit_eV": 5.35}, "ground_state": {"method": "r²SCAN", "program": "dft", "energy_above_hull_meV_per_atom": 6, "band_gap_eV": 4.68, "magnetic_order": "none"}, "notes_on_the_results": {"notes": ["Spin–orbit coupling doesn't change the gap in r²SCAN on this structure, and so is taken not to change HSE06's."], "on_the_method": {"known_error": "In our tests on ten ionic halides to which it gave 4 to 6 eV, HSE06 was 1.1 to 2.6 eV narrower than the measured band gap."}}, "run_times": {"this_property": ["HSE06 single point with band energies (7 atoms, 30 k-points, bands at 7 k-points): 11 s on 16 vCPUs (AMD EPYC).", "r²SCAN+SOC single point with band energies (7 atoms, 72 k-points, with a search for the band edges over many further k-points): 13 s on 16 vCPUs (AMD EPYC).", "Together these used 6.4 vCPU-minutes.", "Of these, the runs added for a study of the band edges with spin–orbit coupling (methods run: r²SCAN+SOC) used 3.5 vCPU-minutes.", "A calculation may also rest on runs that weren't added for it."]}}